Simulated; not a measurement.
{"formula": "ScNbO4", "space_group": "I4_1/a", "property": "lattice thermal conductivity", "of": {"temperature_K": 300}, "method": {"name": "the phonons' Boltzmann equation by relaxation times, with three-phonon and isotope scattering, and wave-like tunnelling between branches, on forces from r²SCAN", "program": "The DFT code and phono3py 4.13, with our own scripts for the force constants", "known_error": "In our tests near 300 K, some in PBEsol, crystals that were too anharmonic for this method or had imaginary modes came out at 0.3 to 4 times the measured value."}, "notes": ["The crystal is taken as perfectly ordered, and any mixing of its elements on one kind of site, as in a solid solution, would usually lower the conductivity, and greatly if their masses differ widely.", "Wavevectors q are in the reciprocal axes of the conventional cell.", "The remaining notes are on the crystal's structure and ground state.", "In a wide-gap oxide of Ti, V, Nb, Ta, Mo or W, the gap in r²SCAN is typically 0 to 15% below the measured edge of absorption, by our tests."], "caution": "Some of these results are doubtful; see the notes after them.", "structure": {"origin_choice": 2, "cell": {"a": 4.997, "c": 10.503}, "sites": [["Sc", "4a", 0, 0.25, 0.125], ["Nb", "4b", 0, 0.25, 0.625], ["O", "16f", 0.2002, 0.0056, 0.2838]], "relaxed_in": "r²SCAN", "starting_structure": "a guess, made by putting other elements into another crystal's structure, and relaxing or resizing it with learned potentials"}, "values": {"conductivity_W_per_m_K": null}, "ground_state": {"method": "r²SCAN", "program": "dft", "energy_above_hull_meV_per_atom": 30, "magnetic_order": "none"}, "notes_on_the_results": {"notes": ["The conductivity isn't settled, since the fitted force constants give imaginary phonons, among them one of 16i cm⁻¹ at q = (2/9, 0, 0) (in the Brillouin zone of I4_1/a), moving the atoms mostly perpendicular to c, with 43% of its kinetic energy on Nb, 40% on O and 17% on Sc, so the crystal may be unstable at 0 K in this method, though the error from the fit or the k-points can be as large in a soft mode.", "With the imaginary modes simply left out, phono3py gives 2.0 W/(m K) at 300 K, as a mean over directions, with principal values from 1.6 to 2.2. That is by relaxation times and tunnelling, and without four-phonon scattering. It may be far off, and counts as no value. In our test in DFT, five real crystals with modes of up to 110i cm⁻¹ came out at 0.3 to 1.9 times their measured conductivities.", "A separate calculation of its harmonic spectrum, by frozen waves, found no imaginary mode at its own wavevectors.", "The remaining notes are on the crystal's structure and ground state.", "The crystal lies 30 meV per atom above another structure of this formula, one from the Materials Project in space group P2/c."]}, "run_times": {"this_property": ["Drawing of randomly displaced supercells: 3 s on 4 vCPUs (AMD EPYC).", "r²SCAN single point, 38 runs: from 5 s to 15 s (both of those: 60 atoms, 2×2×2 k-mesh) on 16 vCPUs, summing to 5.2 min.", "r²SCAN single point, 84 runs: from 9 s (36 atoms, 6 k-points) to 30 s (60 atoms, 6 k-points) on 4 vCPUs (Intel Xeon), summing to 26 min.", "r²SCAN DFPT permittivity and Born charges with their ground state (12 atoms, 75 k-points, further k-points of its own for the field's response): 4 s on 16 vCPUs (AMD EPYC).", "phono3py, harmonic phonons, after a fit of force constants to given forces (12 atoms, 810 q-points): 70 s on 16 vCPUs (AMD EPYC).", "phono3py, phonon Boltzmann transport by relaxation times with three-phonon scattering, after a fit of force constants to given forces (12 atoms, 810 q-points): 3.7 min on 16 vCPUs (AMD EPYC).", "Together these used 4.4 vCPU-hours."]}}